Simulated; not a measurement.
{"formula": "CeMgSn", "space_group": "Pnma", "property": "magnetic ground state among collinear orders", "method": {"name": "r²SCAN", "program": "dft", "known_error": "On compounds of Ce, Yb and the actinides in our tests, it told rightly whether a magnet has a net moment or is an antiferromagnet in 29 of 41, and gave moments to 30 of 43 that have no magnetic order."}, "notes": ["The moments are spins alone, and a site's is that within a sphere whose radius is about 0.4 of its atom's shortest bond.", "The values with spin–orbit coupling rest on a further run, with no atom moved and the spins started along c. All the others leave it out. A small change in Ce's spin doesn't show that the coupling matters little.", "The polarisation is averaged over about 0.1 eV.", "r²SCAN leaves the 4f electron of trivalent Ce at the Fermi level, which can make an insulator a metal. A partly filled 4f shell has several states in r²SCAN, and a calculation can end in one that is up to 0.1 eV per atom above the lowest.", "r²SCAN can give a metal moments that are too large, or that the real one lacks, and can choose the wrong order.", "The moment on Ce is the spin alone, without the orbital moment, which opposes the spin and is usually larger."], "caution": "Some of these results are doubtful; see the notes after them.", "values": {"magnetic_order": "ferromagnetic", "kind_of_order_is_decided_in_this_method": false, "net_moment_μB_per_formula_unit": 1.92, "magnetisation_T": 0.27, "site_moments_μB": {"Ce": 1.35, "Mg": 0.04, "Sn": -0.06}, "spin_polarisation_at_fermi_level_percent": 6, "with_spin_orbit": {"sizes_of_spin_moments_μB": {"Ce": 1.34}, "net_spin_moment_μB_per_formula_unit": 1.91}, "without_it_on_the_same_k_points": {"sizes_of_spin_moments_μB": {"Ce": 1.36}, "net_spin_moment_μB_per_formula_unit": 1.92}, "list_of_orders": [{"order": "parallel spins", "energy_meV_per_magnetic_atom": 0}, {"order": "spins opposed in half of the Ce–Ce pairs at 3.97 Å, half at 4.16 Å and none at 6.32 Å", "energy_meV_per_magnetic_atom": 15.1}, {"order": "spins opposed in 1/4 of the Ce–Ce pairs at 3.97 Å, none at 4.16 Å and 1/4 at 6.32 Å", "energy_meV_per_magnetic_atom": 17.0}, {"order": "spins opposed in none of the Ce–Ce pairs at 3.97 Å, half at 4.16 Å and none at 6.32 Å", "energy_meV_per_magnetic_atom": 28}, {"order": "spins opposed in all of the Ce–Ce pairs at 3.97 Å, none at 4.16 Å and all at 6.32 Å (0.8 to 1.3 μB on Ce)", "energy_meV_per_magnetic_atom": 41}]}, "measured": ["The measured magnetic order is antiferromagnetic, in an incommensurate sine-wave pattern, by neutron diffraction, on a powder, at low temperature (Lemoine et al., Journal of Magnetism and Magnetic Materials, 2011).", "A real order can be non-collinear, or repeat over a longer distance than any of the few arrangements that are calculated.", "Measured: ordered moment 1.45 μB (for Ce, 2 K, neutron powder diffraction)."], "structure": {"cell": {"a": 7.879, "b": 4.646, "c": 9.079}, "sites": [["Ce", "4c", 0.0189, 0.25, 0.1769], ["Mg", "4c", 0.1529, 0.25, 0.5647], ["Sn", "4c", 0.2766, 0.25, 0.8812]], "relaxed_in": "r²SCAN", "starting_structure": "a calculated one from the Materials Project"}, "ground_state": {"method": "r²SCAN", "program": "dft", "energy_above_hull_meV_per_atom": 7}, "notes_on_the_results": {"notes": ["A like structure relaxes to a lower minimum, which may have another magnetic order, so the kind of order isn't decided.", "By their coarse meshes of k-points, the list's energies can be several meV off.", "The crystal lies 7 meV per atom above another structure of this formula, one from the Materials Project in space group Pnma, which starts out like this one and relaxes to a lower minimum.", "This is the lowest state found from 12 collinear starts. The list's distances and energies, per Ce, are from rougher runs with fewer k-points, on the structure relaxed from parallel spins. With the two compared states relaxed and with the full k-points, the best other state (spins opposed in none of the pairs at 3.97 Å, half at 4.16 Å and all at 6.32 Å) lies 15.7 meV per Ce higher. The list leaves out further states, from +30 up.", "It isn't a half-metal: the minority spin has a gap of 0.28 eV, but the Fermi level lies 0.23 eV above it.", "The lower structure of this formula is probably the crystal itself, calculated on other k-points, so the energy above the hull may be only their error."]}}